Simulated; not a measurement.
{"formula": "Y4MgV3O12", "space_group": "P-1", "property": "orbital make-up of the electronic states", "method": {"name": "r²SCAN+U (U = 1 eV on V), with Löwdin's projections of the states", "program": "our DFT code", "known_error": "In our tests on eleven compounds of Cr to Ni, VASP's U, which acts on other orbitals than our DFT code's, gave the d states 1 to 9 points more of the valence edge, in one made the lowest empty state another band's, and moved the d states' centre up by up to 0.4 eV and the anion's p down by up to 0.6 in the five where those were compared, while another choice of orbitals often changes a share by 10 to 60% of itself."}, "notes": ["Our DFT code projects the states on free atoms' orbitals, made orthogonal by Löwdin's method, and our own script averages over energy, so counts and shares are approximate.", "A shell's centre is the mean energy of the middle 80% of its filled states, over all its element's atoms, and its marks are the means around their 10% and 90% points. Its count includes its share of the bonds, so a formally empty shell has one too.", "What a shell has below the lowest energy that is counted, as in the 2s bands of N, O and F, is left out, so its count can be short.", "Energies are from the valence-band top, and states are counted down to −12 eV. A shell may have gaps between its marks, so its centre is a mean and needn't be a level. Weight in a distant band can pull a mark far out, and the centre too.", "The U lowers the filled states of the shell that it acts on and raises the empty ones, so these figures depend on its size.", "The shares of the highest filled and the lowest empty state are means over any states that are degenerate with them. Those within 0.3 eV can differ, since a flatter band nearby can outweigh that state.", "The rest of the states lies in shells that aren't named, such as most elements' outer s, or in no orbital, as between the atoms. Most metals' empty p shells aren't projected on, so their neighbours' counts and shares take in part of that weight.", "The d shell of Y is wide enough to take in part of the neighbours' states, so its weight in the filled states can be too high.", "The remaining notes are on the crystal's structure and ground state.", "In our tests on oxides, the gap in r²SCAN with a U missed measured ones by 0.5 eV on average, and was about as often too wide as too narrow.", "r²SCAN+U can choose the wrong magnetic order, or give one to a crystal that really has none."], "caution": "The crystal's structure or ground state is in some doubt; see the notes after the results.", "structure": {"cell": {"a": 5.261, "b": 5.584, "c": 7.62, "alpha": 90.12, "beta": 89.83, "gamma": 91.22}, "sites": [["Y", "2i", 0.0254, 0.5736, 0.7508], ["Y", "2i", 0.4916, 0.0635, 0.7498], ["Mg", "1a", 0, 0, 0], ["V", "1b", 0, 0, 0.5], ["V", "1e", 0.5, 0.5, 0], ["V", "1h", 0.5, 0.5, 0.5], ["O", "2i", 0.1065, 0.0422, 0.2535], ["O", "2i", 0.1916, 0.3038, 0.558], ["O", "2i", 0.2088, 0.3161, 0.9464], ["O", "2i", 0.3145, 0.7988, 0.556], ["O", "2i", 0.3158, 0.7968, 0.943], ["O", "2i", 0.3841, 0.5414, 0.2451]], "relaxed_in": "r²SCAN+U (U = 1 eV on V)", "starting_structure": "a guess, made by putting other elements into another crystal's structure, and relaxing or resizing it with learned potentials"}, "values": {"filled_shells": {"Y 4d": {"electrons_per_atom": 1.2, "centre_eV": -4.66, "lower_mark_eV": -6.1, "upper_mark_eV": -3.0}, "V 3d": {"electrons_per_atom": 3.1, "centre_eV": -3.04, "lower_mark_eV": -5.9, "upper_mark_eV": -0.1}, "O 2p": {"electrons_per_atom": 5.0, "centre_eV": -4.12, "lower_mark_eV": -5.9, "upper_mark_eV": -2.6}}, "shares_within_0.3_eV_of_the_valence_band_top_percent": {"V 3d": 76, "O 2p": 21, "Y 4d": 2, "the rest": 2}, "shares_within_0.3_eV_of_the_conduction_band_bottom_percent": {"V 3d": 77, "O 2p": 18, "Y 4d": 3, "the rest": 2}, "shares_of_the_highest_filled_state_percent": {"V 3d": 74, "O 2p": 23, "Y 4d": 1, "the rest": 2}, "shares_of_the_lowest_empty_state_percent": {"V 3d": 77, "O 2p": 17, "Y 4d": 3, "the rest": 3}}, "ground_state": {"method": "r²SCAN+U", "program": "our DFT code", "energy_above_hull_meV_per_atom": 1, "magnetic_order": "antiferromagnetic"}, "notes_on_the_results": {"notes": ["The remaining notes are on the crystal's structure and ground state.", "The electrons with a U may settle in several states, and this is the lowest that a search found in this cell."]}, "run_times": {"this_property": ["Our DFT code, r²SCAN+U single point with density of states (40 atoms, 4×4×4 k-mesh, 448-point k-mesh for the density of states, spin-polarised): 4.3 min on 16 vCPUs (AMD EPYC)."]}}